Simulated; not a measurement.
{"formula": "Sm2O3", "space_group": "C2/m", "property": "relaxed structure and ground state", "method": {"name": "LAK", "program": "VASP 6.6.1", "in_general": "The crystal is relaxed with density functional theory in VASP, a plane-wave PAW code, using LAK, a meta-GGA functional, with spin. DFT starts from a learned potential's guess (PET-MAD or PET-OMat) where that lies near the starting structure, and from the starting structure too where the guess goes far. A few collinear magnetic orders are tried wherever a moment survives, and the relaxation keeps the starting symmetry unless such an order lowers it. All this is at 0 K, for perfectly ordered crystals, without zero-point energy, spin–orbit coupling, a Hubbard U or long-range dispersion forces. VASP gives the energies, forces and stresses, and our own optimiser moves the atoms and the cell, with the stress corrected for the finite cutoff.", "caveats": ["Holding 4f in the core can leave false steps in formation energy against La and Lu, which keep it in the valence. We haven't measured them in LAK. A frozen 4f shell overstates the lanthanides' contraction. In our r²SCAN tests against measured cells, insulators' volumes were typically 2% too large with Pr or Nd and 1 to 2% too small with Dy to Tm, against 0.5% too large with Y, La or Lu.", "Our PAW files hold the 4f electrons of Sm in the core, as those of a trivalent ion, so its 4f moments and levels are left out unless a method treats that shell by name."]}, "notes": ["Sm is calculated as trivalent, with its 4f electrons held in the core, so their moment and levels are left out.", "Holding 4f in the core can leave false steps in formation energy against La and Lu, which keep it in the valence. We haven't measured them in LAK. A frozen 4f shell overstates the lanthanides' contraction. In our r²SCAN tests against measured cells, insulators' volumes were typically 2% too large with Pr or Nd and 1 to 2% too small with Dy to Tm, against 0.5% too large with Y, La or Lu."], "values": {"volume_Å3_per_atom": 15.45, "density_g_per_cm3": 7.5, "formation_energy_eV_per_atom": -3.686, "band_gap_eV": 4.32, "least_direct_gap_eV": 4.46, "magnetic_order_without_4f_moments": "none"}, "structure": {"cell": {"a": 14.454, "b": 3.642, "c": 8.944, "beta": 100.22}, "sites": [["Sm", "4i", 0.1349, 0, 0.4893], ["Sm", "4i", 0.191, 0, 0.1377], ["Sm", "4i", 0.4668, 0, 0.1874], ["O", "2a", 0, 0, 0], ["O", "4i", 0.0282, 0, 0.6564], ["O", "4i", 0.2955, 0, 0.3757], ["O", "4i", 0.3248, 0, 0.0288], ["O", "4i", 0.3719, 0, 0.7165]], "relaxed_in": "LAK", "starting_structure": "a measured one from the Crystallography Open Database", "before_relaxation": {"space_group": "C2/m", "cell": {"a": 14.197, "b": 3.627, "c": 8.856, "beta": 99.99}, "sites": [["Sm", "4i", 0.1346, 0, 0.49], ["Sm", "4i", 0.19, 0, 0.1378], ["Sm", "4i", 0.4663, 0, 0.1879], ["O", "2a", 0, 0, 0], ["O", "4i", 0.0259, 0, 0.6562], ["O", "4i", 0.2984, 0, 0.3738], ["O", "4i", 0.325, 0, 0.0265], ["O", "4i", 0.3711, 0, 0.7136]]}}, "measured": ["Measured at an unlisted temperature: a = 14.197 Å, b = 3.627 Å, c = 8.856 Å and β = 99.99° (Schleid and Meyer, Journal of the Less-Common Metals 149, 73, 1989; COD 1530724). The relaxed volume is 3.2% larger. In the measured cell, the relaxed fractional coordinates put every atom within 0.05 Å of its measured place."], "notes_on_the_results": {"notes": ["Relaxed Sm₂O₃: space group C2/m, 15 atoms in the primitive cell, 15.45 Å³ per atom, 7.50 g/cm³", "Neighbours: Sm1 has 7 O at 2.31 to 2.69 Å. Sm2 has 7 O (6 at 2.32 to 2.50 and 1 at 2.82 Å). Sm3 has 6 O at 2.28 to 2.58 Å [SmO₆ octahedron, uneven bonds, angles 81 to 108°; 1 more O at 3.23 Å]. O1 has 6 Sm (4 at 2.58 and 2 at 2.82 Å). O2 has 4 Sm (2 at 2.29, 1 at 2.33 and 1 at 2.48 Å). O3 has 4 Sm (2 at 2.31, 1 at 2.38 and 1 at 2.69 Å). O4 has 4 Sm (1 at 2.28, 1 at 2.32 and 2 at 2.34 Å). O5 has 5 Sm (1 at 2.34, 2 at 2.50 and 2 at 2.58 Å). The shortest Sm–Sm distance is 3.38 Å.", "Formation energy: −3.686 eV per atom, from rhombohedral Sm (space group R-3m, with weak antiferromagnetic 5d moments in LAK) and O₂ molecules.", "Magnetism: no moments survive from a start with parallel spins. Sm's 4f moment is left out, since its 4f electrons are held in the core.", "Band gap (LAK): 4.32 eV, indirect, from Γ to the zone-boundary point k = (1, 0, 0). The least direct gap is 4.46 eV, at a point near k = (0.82, 0, −0.13). Here k is in the reciprocal axes of the conventional cell."]}, "run_times": {"this_calculation": ["VASP, LAK single point (15 atoms, 25 k-points, spin-polarised, light settings): 3.4 min on 4 vCPUs (AMD EPYC).", "VASP, LAK single point (15 atoms, 108 k-points): 88 s on 16 vCPUs (Intel Xeon).", "The learned potential PET-OMat, finite-difference Hessian to precondition DFT's relaxation (15 atoms): 9 s on 4 vCPUs (Intel Xeon).", "VASP, LAK relaxation (15 atoms, 25 k-points, 4 steps): 2.4 min on 16 vCPUs (Intel Xeon).", "VASP, LAK single point with band energies (15 atoms, 60 k-points, bands at 136 k-points): 8.2 min on 16 vCPUs (AMD EPYC).", "Together these used 3.5 vCPU-hours."]}}